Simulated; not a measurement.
{"formula": "Lu(OH)2Cl", "space_group": "Pnma", "property": "refractive index and optical absorption", "method": {"name": "r²SCAN+rVV10 by independent particles, moved to HSE06's gap, without excitons, local fields, phonons or spin–orbit coupling", "program": "dft", "known_error": "In our tests on 54 crystals with direct gaps over 1.2 eV, it missed the refractive index measured below the gap by 3% on average, while Abbe numbers were about a quarter too high, and absorption near the edge was often only half the measured."}, "notes": ["Local fields would lower the index and the absorption most for light polarised perpendicular to its layers. In our tests on four layered semiconductors, that index less the one within the layers was 0.2 to 0.6 too high, so a large birefringence may be half the real one, and a small one many times too small or of the wrong sign.", "r²SCAN puts lutetium's filled 4f level too high, so it may form the valence top here or mix into it, where a real crystal's doesn't.", "The onsets share the error of HSE06's gap. In our tests on 19 crystals other than halides to which it gave over 6 eV, HSE06 missed the measured gap, mostly an edge of absorption, by 0.65 eV on average, and was usually too narrow.", "The remaining notes are on the crystal's structure and ground state.", "The gap in r²SCAN+rVV10 is typically 20 to 30% too narrow, by our tests."], "structure": {"cell": {"a": 12.556, "b": 3.493, "c": 6.138}, "sites": [["Lu", "4c", 0.0537, 0.25, 0.2498], ["O", "4c", 0.0468, 0.25, 0.6306], ["O", "4c", 0.4197, 0.25, 0.5002], ["H", "4c", 0.1181, 0.25, 0.6919], ["H", "4c", 0.3465, 0.25, 0.4508], ["Cl", "4c", 0.2875, 0.25, 0.8877]], "relaxed_in": "r²SCAN+rVV10", "starting_structure": "a measured one from the Crystallography Open Database"}, "values": {"refractive_index_at_long_wavelengths": 1.83, "electronic_permittivity": 3.35, "refractive_index_at_589_nm": 1.85, "refractive_index_at_589_nm_by_polarisation": {"along a": 1.87, "along b": 1.87, "along c": 1.82}, "birefringence_at_long_wavelengths": 0.054, "birefringence_at_589_nm": 0.056, "abbe_number": 56, "onset_of_direct_absorption_at_1_per_μm_eV": 6.98, "onset_above_band_gap_eV": 0.57, "onset_of_direct_absorption_at_10_per_μm_eV": 7.36, "direct_absorption_at_589_nm_per_μm": 0, "efficiency_of_an_ideal_solar_cell_0.5_μm_thick_by_direct_absorption_percent": 0.0}, "ground_state": {"method": "r²SCAN+rVV10", "program": "dft", "energy_above_hull_meV_per_atom": 0, "magnetic_order": "none"}, "notes_on_the_results": {"notes": ["Every transition is moved up by 1.06 eV, which makes the least direct gap 6.42 eV, as in HSE06. That is also its band gap.", "The transition across r²SCAN+rVV10's least direct gap, at Γ, is forbidden or nearly so: its Kane energy 2|p|²/m is under 0.01 eV. The first transition at that point whose mean Kane energy is 1 eV or more lies 0.52 eV higher.", "Direct absorption that is under 1 per μm, but can still matter in a thick piece, begins at the least direct gap of 6.42 eV.", "Some polarisation reaches 1 per μm at 6.93 eV, and at 7.33 eV all of them do, a spread of 0.40 eV. By axis, it is first reached at 7.33 eV along a, 7.09 eV along b and 6.93 eV along c.", "Up to 13 eV, the mean ε₂, smoothed by 0.1 eV, has a peak of 5.9 at 9.4 eV."]}, "run_times": {"this_property": ["HSE06 single point with band energies (24 atoms, 30 k-points, bands at 5 k-points): 31 s on 16 vCPUs (AMD EPYC).", "r²SCAN+rVV10 single point with independent-particle optics, 2 runs (24 atoms, 64 k-points): 39 s (1 k-point for the optics, 62 empty bands) and 6.2 min (83 empty bands, k·p interpolation between the k-points) on 4 vCPUs (AMD EPYC).", "Together these used 36 vCPU-minutes."]}}